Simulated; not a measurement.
{"formula": "ScHf4Al", "space_group": "C2/m", "property": "optical response and colour of a metal", "method": {"name": "r²SCAN", "program": "dft", "known_error": "In our tests on 21 metals, its reflectance near 633 nm missed the measured one by 4 percentage points in the median, but by 19 to 28 in copper, TiN and AuAl₂, and in an earlier test by 38 in VN."}, "notes": ["The spectrum is that of independent particles, without local fields or spin–orbit coupling. The free electrons' damping isn't calculated, but taken as 0.1 eV. The transitions between bands are smeared by 0.1 eV, and their lifetimes, which would smooth peaks and dips, are left out.", "A reflectance is a flat surface's at normal incidence, and the colour is that of its mirror reflection in daylight. They and ε are means over polarisations. The film is free-standing and has that mean ε, and the sunlight is AM1.5G. The sphere is far smaller than the wavelength, and a value for a range is a mean over photon energy.", "The lowest plasmon is taken as the first energy at which ε₁ rises through zero with an ε₂ under 2, or under 5 if that zero is sharp. The strongest peak of energy loss can lie far higher. Over 8 eV ε₁ often grazes zero, so the plasmon can be many eV wide, and another zero could have counted. Its energy hasn't been tested against measurement."], "values": {"unscreened_plasma_energy_of_free_electrons_eV": 2.94, "least_unscreened_plasma_energy_over_polarisations_eV": 2.37, "polarisation_of_plasmon_and_onset": "in the direction in which the crystal conducts best", "lowest_plasmon_eV": 16.12, "interband_onset_eV": null, "reflectance_percent": {"450 nm": 53, "550 nm": 56, "633 nm": 58, "650 nm": 58}, "permittivity_at_633_nm": {"ε1": -3.4, "ε2": 21}, "interband_ε2": {"0.5 eV": 100, "0.75 eV": 63, "1 eV": 43, "1.25 eV": 33, "1.5 eV": 28, "2 eV": 20, "3 eV": 13, "5 eV": 6.7}, "plasmonic_quality_−ε1/ε2_at_633_nm": 0.17, "colour_CIELAB": {"L*": 80, "a*": 0, "b*": 2, "C*": 2}, "sunlight_absorbed_by_an_opaque_piece_percent": 39, "daylight_through_a_10_nm_film_percent": 23, "width_of_hyperbolic_range_eV": 0.0, "absorption_of_a_small_sphere_in_water_um2_per_um3": {"400 to 700 nm": 16, "700 to 1350 nm": 4.7}, "mean_interband_ε2_from_800_to_2500_nm": 49}, "structure": {"cell": {"a": 5.35, "b": 9.416, "c": 5.341, "beta": 108.68}, "sites": [["Sc", "2a", 0, 0, 0], ["Hf", "4g", 0, 0.3397, 0], ["Hf", "4h", 0, 0.1705, 0.5], ["Al", "2d", 0, 0.5, 0.5]], "relaxed_in": "r²SCAN", "starting_structure": "a calculated one from the Alexandria database"}, "ground_state": {"method": "r²SCAN", "program": "dft", "energy_above_hull_meV_per_atom": 98, "magnetic_order": "none"}, "notes_on_the_results": {"notes": ["The free electrons' plasma energy is 2.94 eV (3.6 at 49° from a, 2.7 along b and 2.4 at 30° from c). The plasmon is given for light polarised in the direction in which the crystal conducts best. With the transitions between bands, the lowest plasmon lies at 16.12 eV, where that polarisation's ε₁ rises through zero and ε₂, with the free electrons' part, is 0.48.", "For light polarised in the direction in which the crystal conducts best, the ε₂ of the transitions between bands is already over 1 at 0.3 eV, the lowest energy that is looked at, so no onset is given. A clear window, in which it stays under 1 just above the plasmon, is looked for only where the plasmon lies under 5 eV.", "At 633 nm, depending on the polarisation, the reflectance runs from 54 to 59%, a contrast of 5 points.", "The absorption of a small sphere of it in water has no strong, clear peak between 0.5 and 5 eV, but rises to 79 μm² per μm³ by 5 eV. The sphere's plasmon needs ε₁ near −3.5 and a small ε₂.", "From 3.20 eV to 3.50 eV, ε₁ is negative for one polarisation and positive for another, and that is the widest of several such stretches. But to count as hyperbolic it has to be larger in size than ε₂ in both, and no such range is 0.05 eV wide. Within that stretch it comes nearest at 3.36 eV, where ε is −2.8 + 12i along b and 0.77 + 12i at 18° from a."]}, "run_times": {"this_property": ["r²SCAN single point with independent-particle optics (6 atoms, 8×8×8 k-mesh, 122 bands, k·p interpolation between the k-points): 6.0 min on 4 vCPUs (Intel Xeon)."]}}